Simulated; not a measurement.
{"formula": "K2BiPuS4", "space_group": "P2/m", "property": "magnetic ground state among collinear orders", "method": {"name": "r²SCAN+rVV10", "program": "dft", "known_error": "On compounds of Ce, Yb and the actinides in our tests, it told rightly whether a magnet has a net moment or is an antiferromagnet in 29 of 41, and gave moments to 30 of 43 that have no magnetic order."}, "notes": ["The moments are spins alone, and a site's is that within a sphere whose radius is about 0.4 of its atom's shortest bond.", "The values with spin–orbit coupling rest on a further run, with no atom moved and the spins started along c. All the others leave it out. A small change in an actinide's spin doesn't show that the coupling matters little.", "A partly filled 5f shell has several states in r²SCAN, and a calculation can end in one that is up to 0.1 eV per atom above the lowest, with another gap and another ranking of the magnetic orders.", "The moments on plutonium are the spins alone, without the orbital moment, which opposes the spin and is usually as large or larger. The real moments on plutonium, and their order, may be quite different, or they may vanish. With five 5f electrons plutonium's real moment is about 1 μB at most, and with six it is zero, so a larger spin here doesn't mean a larger real moment.", "r²SCAN puts the filled 5f levels of plutonium too high and the empty ones too low, so the real gap may be much wider than r²SCAN's.", "The ground state's two gaps alone don't show whether spin–orbit coupling has inverted the bands.", "With spin–orbit coupling a gap in r²SCAN+rVV10 is usually too narrow, unless the bands are inverted, so it needn't be nearer the real one than the gap without."], "caution": "Some of these results are doubtful; see the notes after them.", "values": {"magnetic_order": "antiferromagnetic", "kind_of_order_is_decided_in_this_method": true, "net_moment_μB_per_formula_unit": 0.0, "site_moments_μB": {"Pu": [4.73, -4.73]}, "with_spin_orbit": {"sizes_of_spin_moments_μB": {"Pu": 4.54}}, "without_it_on_the_same_k_points": {"sizes_of_spin_moments_μB": {"Pu": 4.73}}, "list_of_orders": [{"order": "the ground state's order (spins opposed in all of the Pu–Pu pairs at 4.14 Å, all at 7.14 Å and all at 7.64 Å)", "energy_meV_per_magnetic_atom": -2.5}, {"order": "spins opposed in all of the Pu–Pu pairs at 4.14 Å, none at 7.14 Å and all at 7.64 Å", "energy_meV_per_magnetic_atom": -2.1}, {"order": "spins opposed in all of the Pu–Pu pairs at 4.14 Å, all at 7.14 Å and none at 7.64 Å", "energy_meV_per_magnetic_atom": -1.9}, {"order": "spins opposed in all of the Pu–Pu pairs at 4.14 Å, none at 7.14 Å and none at 7.64 Å", "energy_meV_per_magnetic_atom": -1.3}, {"order": "parallel spins", "energy_meV_per_magnetic_atom": 0}]}, "structure": {"cell": {"a": 7.142, "b": 4.142, "c": 7.636, "beta": 108.17}, "sites": [["K", "1a", 0, 0, 0], ["K", "1e", 0.5, 0.5, 0], ["Bi", "1f", 0, 0.5, 0.5], ["Pu", "1g", 0.5, 0, 0.5], ["S", "2m", 0.2402, 0, 0.7112], ["S", "2n", 0.2671, 0.5, 0.2913]], "relaxed_in": "r²SCAN+rVV10", "starting_structure": "a calculated one from the Alexandria database"}, "ground_state": {"method": "r²SCAN+rVV10", "program": "dft", "energy_above_hull_meV_per_atom": 0}, "notes_on_the_results": {"notes": ["By their coarse meshes of k-points, the list's energies can be several meV off.", "Spins are opposed in all of the Pu–Pu pairs at 4.14 Å. The spins form alternating (1 1 −1) layers, 3.4 Å apart.", "This is the lowest state found from eight collinear starts. The list's distances and energies, per Pu, are from rougher runs with fewer k-points, on the structure relaxed from parallel spins. With the full k-points, and relaxed only where that promised a gain, this state lies 1.2 meV per Pu below parallel spins. Relaxing this order promised next to no gain, so its structure is the one to which the parallel start relaxed. The list leaves out further states, from −1.2 up."]}}